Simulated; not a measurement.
{"formula": "GdPa2O6", "space_group": "Immm", "property": "optical response and colour of a metal", "method": {"name": "r²SCAN", "program": "dft", "known_error": "In our tests on 21 metals, its reflectance near 633 nm missed the measured one by 4 percentage points in the median, but by 19 to 28 in copper, TiN and AuAl₂, and in an earlier test by 38 in VN."}, "notes": ["The spectrum is that of independent particles, without local fields or spin–orbit coupling. The free electrons' damping isn't calculated, but taken as 0.1 eV. The transitions between bands are smeared by 0.1 eV, and their lifetimes, which would smooth peaks and dips, are left out.", "A reflectance is a flat surface's at normal incidence, and the colour is that of its mirror reflection in daylight. They and ε are means over polarisations. The film is free-standing and has that mean ε, and the sunlight is AM1.5G. The sphere is far smaller than the wavelength, and a value for a range is a mean over photon energy.", "These are the figures of the magnetic order that is given, and can change much with that order. The plasma energy and colour can be far off if the moments are false. Correlation, which makes the electrons of a narrow f band heavier, is left out, so the real plasma energies are probably lower. r²SCAN misplaces the f levels of Gd and Pa, so the transitions from or to them are unreliable.", "The lowest plasmon is taken as the first energy at which ε₁ rises through zero with an ε₂ under 2, or under 5 if that zero is sharp. The strongest peak of energy loss can lie far higher.", "The remaining notes are on the crystal's structure and ground state.", "Few compounds of Pa have been made, so a missing competing phase is likelier than usual.", "A partly filled 5f shell has several states in r²SCAN, and a calculation can end in one that is up to 0.1 eV per atom above the lowest, with another gap and another ranking of the magnetic orders.", "r²SCAN can give a metal moments that are too large, or that the real one lacks, and can choose the wrong order."], "caution": "The crystal's structure or ground state is in some doubt; see the notes after the results.", "values": {"unscreened_plasma_energy_of_free_electrons_eV": 1.31, "least_unscreened_plasma_energy_over_polarisations_eV": 0.85, "polarisation_of_plasmon_and_onset": "along a", "lowest_plasmon_eV": 1.28, "interband_onset_eV": null, "width_of_clear_window_above_plasmon_eV": 3.04, "reflectance_percent": {"450 nm": 15, "550 nm": 13, "633 nm": 12, "650 nm": 11}, "permittivity_at_633_nm": {"ε1": 4.1, "ε2": 0.32}, "interband_ε2": {"0.5 eV": 9.0, "0.75 eV": 5.4, "1 eV": 1.5, "1.25 eV": 0.7, "1.5 eV": 0.46, "2 eV": 0.29, "3 eV": 0.14, "5 eV": 6.1}, "colour_CIELAB": {"L*": 42, "a*": 0, "b*": -5, "C*": 5}, "sunlight_absorbed_by_an_opaque_piece_percent": 83, "daylight_through_a_10_nm_film_percent": 94, "width_of_hyperbolic_range_eV": 0.37, "absorption_of_a_small_sphere_in_water_um2_per_um3": {"400 to 700 nm": 0.77, "700 to 1350 nm": 6.4}, "mean_interband_ε2_from_800_to_2500_nm": 2.8}, "structure": {"cell": {"a": 3.865, "b": 5.439, "c": 11.429}, "sites": [["Gd", "2a", 0, 0, 0], ["Pa", "4i", 0, 0, 0.3349], ["O", "4h", 0, 0.2406, 0.5], ["O", "8l", 0, 0.2545, 0.171]], "relaxed_in": "r²SCAN", "starting_structure": "a guess, made by putting other elements into another crystal's structure, and relaxing or resizing it with learned potentials"}, "ground_state": {"method": "r²SCAN", "program": "dft", "energy_above_hull_meV_per_atom": 0, "magnetic_order": "ferrimagnetic", "kind_of_order_is_decided_in_this_method": false}, "notes_on_the_results": {"notes": ["The free electrons' plasma energy is 1.31 eV (1.8 along a, 0.8 along b and 1.1 along c). The plasmon is given for light polarised along a, where the crystal conducts best. With the transitions between bands, the lowest plasmon lies at 1.28 eV, where that polarisation's ε₁ rises through zero and ε₂, with the free electrons' part, is 0.66. By axis, the lowest plasmons are: 1.28 eV along a, none under 8 eV (a zero at 0.27 eV is too damped) along b and none under 8 eV (a zero at 0.48 eV is too damped) along c.", "Up to 8 eV, the mean ε₂ of the transitions between bands has a local peak of 6.5 at 5.2 eV. For light polarised along a, the ε₂ of the transitions between bands is already over 1 at 0.3 eV, the lowest energy that is looked at, so no onset is given. But it falls under 1 higher up. Counting only energies below 5 eV, it stays there longest from 1.09 eV, and that stretch ends at 4.32 eV. It stays under 1 from the plasmon up to 4.32 eV, which is a clear window of 3.04 eV.", "At 633 nm, depending on the polarisation, it reflects 8% along a, 13% along b and 14% along c, a contrast of 6 points.", "Between 0.5 and 5 eV, a small sphere of it in water absorbs with its most prominent peak at 1.03 eV, where its cross-section for each volume is 26 μm² per μm³ and ε is −3.3 + 1.5i for the polarisation that absorbs most. The sphere's plasmon needs ε₁ near −3.5 and a small ε₂.", "From 0.81 eV to 1.18 eV the crystal is hyperbolic: ε₁ is negative for one polarisation and positive for another, and in both larger in size than ε₂. The loss matters least at 0.96 eV, where ε is −5.1 + 2.3i along a, 3.3 + 1.3i along b and 2.6 + 2.1i along c. Its lower end is set by the negative ε₁, and just beyond it ε is −8.6 + 9.1i along a. Its upper end is set by the negative ε₁, and just beyond it ε is −0.82 + 0.89i along a.", "The remaining notes are on the crystal's structure and ground state.", "The ground state's moments on protactinium are the spins alone, without the orbital moments that spin–orbit coupling brings. The real moments on protactinium, and their order, may be quite different, or they may vanish.", "The magnetic order is undecided, since the lowest states are too close to rank with confidence.", "r²SCAN puts the filled 5f levels of protactinium too high and the empty ones too low, which can close a gap, and then makes its magnetic order unreliable. Such salts are usually insulators, so the real crystal may well have a gap.", "Spin–orbit coupling takes the ground state's density of states at the Fermi level from 0.36 to 0.66 per eV per atom. So large a change may come from a sharp peak, and is then unreliable."]}, "run_times": {"this_property": ["r²SCAN single point with independent-particle optics (9 atoms, 960 k-points, 75 empty bands, k·p interpolation between the k-points, spin-polarised): 51 min on 16 vCPUs (Intel Xeon)."]}}